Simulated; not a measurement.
{"formula": "Ca6Pd3Ag", "space_group": "P2_1/m", "property": "Bader charges", "method": {"name": "r²SCAN, with Bader's analysis of the density", "program": "our DFT code", "known_error": "In our tests on over 100 crystals, our DFT code's and VASP's mean charges of an element differed by 0.01 e in the median, and by about 0.3 e at most, in perchlorates, where our DFT code's match a calculation with all the electrons."}, "notes": ["Sites are numbered by element in the order of the structure's list, and are given only where an element's atoms differ by 0.05 e or more.", "A Bader charge is not an oxidation state: in a salt it's usually smaller, and in an alloy it also counts how the atoms share the space.", "Our own script averages the atoms' charges, and gives any maximum of the density on a bond between two like atoms of a non-metal or metalloid to those atoms.", "Electrons between the atoms, as in an electride, count as an atom's unless the density has a maximum there."], "structure": {"cell": {"a": 10.823, "b": 4.236, "c": 13.025, "beta": 110.7}, "sites": [["Ca", "2e", 0.018, 0.25, 0.3907], ["Ca", "2e", 0.0715, 0.25, 0.9098], ["Ca", "2e", 0.3848, 0.25, 0.5688], ["Ca", "2e", 0.6581, 0.25, 0.1952], ["Ca", "2e", 0.66, 0.25, 0.9052], ["Ca", "2e", 0.7605, 0.25, 0.6783], ["Pd", "2e", 0.1448, 0.25, 0.1586], ["Pd", "2e", 0.408, 0.25, 0.9692], ["Pd", "2e", 0.8051, 0.25, 0.4711], ["Ag", "2e", 0.4204, 0.25, 0.2875]], "relaxed_in": "r²SCAN", "starting_structure": "a calculated one from the Alexandria database"}, "values": {"mean_charges_e": {"Ca": 1.27, "Pd": -2.0, "Ag": -1.6}, "charges_of_unlike_sites_e": {"Ca1": 1.21, "Ca2": 1.27, "Ca3": 1.29, "Ca4": 1.29, "Ca5": 1.33, "Ca6": 1.23, "Pd1": -2.11, "Pd2": -1.71, "Pd3": -2.19}, "mean_basin_volumes_Å3": {"Ca": 17.5, "Pd": 44.4, "Ag": 40.9}}, "ground_state": {"method": "r²SCAN", "program": "our DFT code", "energy_above_hull_meV_per_atom": 81, "magnetic_order": "none"}, "run_times": {"this_property": ["Our DFT code, r²SCAN single point with Bader charges (20 atoms, 168 k-points): 82 s on 16 vCPUs (Intel Xeon)."]}}